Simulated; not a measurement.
{"formula": "LiMg4Ru2H13", "space_group": "P6_3/mmc", "property": "infrared spectrum", "method": {"name": "r²SCAN, from the harmonic vibrations at Γ and the Born charges", "program": "dft", "known_error": "In our tests of r²SCAN on 200 measured infrared and Raman lines of 41 crystals, half of the frequencies were within 1.6% and nine in ten within 7%, soft ones worst, but no intensity was compared with a measurement."}, "notes": ["By symmetry, the optical modes are 7A1g + 9E1g + 11E2g, seen in Raman spectra alone; 8A2u + 10E1u, seen in infrared spectra alone; and 2A1u + 2A2g + 9B1g + 2B1u + 2B2g + 7B2u + 9E2u, seen in neither.", "Only a few kinds of bond are examined in naming a mode's motion, so it may also stretch others.", "The lines are at their harmonic, transverse frequencies, and a negative one is imaginary. Stability away from Γ wasn't calculated. Intensities are areas, averaged over directions and for a mole of the formula as it's written. A relative one has the largest as 100, and is null where symmetry forbids the line. Brackets give the direction of the field that is absorbed. Only the main shares of the kinetic energy are given.", "The remaining notes are on the crystal's structure and ground state.", "The gap in r²SCAN is typically 20 to 30% too narrow, by our tests."], "structure": {"cell": {"a": 4.673, "c": 18.259}, "sites": [["Li", "2c", "1/3", "2/3", 0.25], ["Mg", "4e", 0, 0, 0.149], ["Mg", "4f", "1/3", "2/3", 0.5526], ["Ru", "4f", "1/3", "2/3", 0.1044], ["H", "2b", 0, 0, 0.25], ["H", "12k", 0.1653, 0.3306, 0.0515], ["H", "12k", 0.5007, 1.0014, 0.6596]], "relaxed_in": "r²SCAN", "starting_structure": "a calculated one from the Materials Cloud three-dimensional crystals database, as copied in the data set Massive Atomic Diversity"}, "values": {"infrared_active_lines": 18, "strongest_line_cm-1": null, "as_calculated_for_the_unstable_structure": {"strongest_line_cm-1": 1747, "its_intensity_km_per_mol": 4162, "total_intensity_km_per_mol": 13028, "highest_polar_longitudinal_frequency_cm-1": 1998, "lines": [{"frequency_cm-1": -175, "symmetry": "B2g", "relative_intensity": null, "raman_active": false, "kinetic_energy": "H 100%"}, {"frequency_cm-1": -174, "symmetry": "A2g", "relative_intensity": null, "raman_active": false, "kinetic_energy": "H 100%"}, {"frequency_cm-1": 54, "symmetry": "E2u", "relative_intensity": null, "raman_active": false, "kinetic_energy": "Ru 65%, Mg 31%"}, {"frequency_cm-1": 79, "symmetry": "E2g", "relative_intensity": null, "raman_active": true, "kinetic_energy": "Ru 70%, Mg 24%"}, {"frequency_cm-1": 91, "symmetry": "E1g", "relative_intensity": null, "raman_active": true, "kinetic_energy": "Ru 69%, Mg 23%"}, {"frequency_cm-1": 95, "symmetry": "B2u", "relative_intensity": null, "raman_active": false, "kinetic_energy": "Ru 69%, Mg 27%"}, {"frequency_cm-1": 122, "symmetry": "E2g", "relative_intensity": null, "raman_active": true, "kinetic_energy": "Li 86%"}, {"frequency_cm-1": 129, "symmetry": "E1u (⊥ c)", "relative_intensity": 21, "raman_active": false, "kinetic_energy": "Li 89%"}, {"frequency_cm-1": 131, "symmetry": "B1g", "relative_intensity": null, "raman_active": false, "kinetic_energy": "Ru 63%, Mg 30%"}, {"frequency_cm-1": 172, "symmetry": "A1g", "relative_intensity": null, "raman_active": true, "kinetic_energy": "Ru 74%, Mg 23%"}, {"frequency_cm-1": 182, "symmetry": "A1u", "relative_intensity": null, "raman_active": false, "kinetic_energy": "H 100%"}, {"frequency_cm-1": 183, "symmetry": "B1u", "relative_intensity": null, "raman_active": false, "kinetic_energy": "H 100%"}, {"frequency_cm-1": 185, "symmetry": "E2u", "relative_intensity": null, "raman_active": false, "kinetic_energy": "Mg 69%, Ru 30%"}, {"frequency_cm-1": 186, "symmetry": "E1u (⊥ c)", "relative_intensity": 42, "raman_active": false, "kinetic_energy": "Mg 70%, Ru 25%"}, {"frequency_cm-1": 189, "symmetry": "E2g", "relative_intensity": null, "raman_active": true, "kinetic_energy": "Mg 56%, H 24%, Ru 20%"}, {"frequency_cm-1": 193, "symmetry": "E1g", "relative_intensity": null, "raman_active": true, "kinetic_energy": "Mg 62%, Ru 26%"}, {"frequency_cm-1": 209, "symmetry": "B1g", "relative_intensity": null, "raman_active": false, "kinetic_energy": "Mg 100%"}, {"frequency_cm-1": 215, "symmetry": "E1u (⊥ c)", "relative_intensity": 3, "raman_active": false, "kinetic_energy": "Mg 97%"}, {"frequency_cm-1": 215, "symmetry": "A1g", "relative_intensity": null, "raman_active": true, "kinetic_energy": "Mg 89%"}, {"frequency_cm-1": 216, "symmetry": "E2u", "relative_intensity": null, "raman_active": false, "kinetic_energy": "Mg 99%"}, {"frequency_cm-1": 218, "symmetry": "E2g", "relative_intensity": null, "raman_active": true, "kinetic_energy": "Mg 86%"}, {"frequency_cm-1": 218, "symmetry": "E1g", "relative_intensity": null, "raman_active": true, "kinetic_energy": "Mg 87%"}, {"frequency_cm-1": 220, "symmetry": "A2u (∥ c)", "relative_intensity": 12, "raman_active": false, "kinetic_energy": "Mg 70%, Ru 29%"}, {"frequency_cm-1": 226, "symmetry": "E2g", "relative_intensity": null, "raman_active": true, "kinetic_energy": "H 56%, Mg 34%"}, {"frequency_cm-1": 235, "symmetry": "E1g", "relative_intensity": null, "raman_active": true, "kinetic_energy": "H 73%, Mg 26%"}, {"frequency_cm-1": 251, "symmetry": "A2u (∥ c)", "relative_intensity": 5, "raman_active": false, "kinetic_energy": "Mg 95%"}, {"frequency_cm-1": 257, "symmetry": "B1g", "relative_intensity": null, "raman_active": false, "kinetic_energy": "Mg 68%, Ru 28%"}, {"frequency_cm-1": 293, "symmetry": "B2u", "relative_intensity": null, "raman_active": false, "kinetic_energy": "Mg 94%"}, {"frequency_cm-1": 318, "symmetry": "A1g", "relative_intensity": null, "raman_active": true, "kinetic_energy": "Mg 88%"}, {"frequency_cm-1": 324, "symmetry": "B2u", "relative_intensity": null, "raman_active": false, "kinetic_energy": "Mg 78%, Ru 21%"}, {"frequency_cm-1": 335, "symmetry": "E1u (⊥ c)", "relative_intensity": 0, "raman_active": false, "kinetic_energy": "H 99%"}, {"frequency_cm-1": 347, "symmetry": "E2u", "relative_intensity": null, "raman_active": false, "kinetic_energy": "H 99%"}, {"frequency_cm-1": 429, "symmetry": "A2u (∥ c)", "relative_intensity": 7, "raman_active": false, "kinetic_energy": "Li 95%"}, {"frequency_cm-1": 460, "symmetry": "B1g", "relative_intensity": null, "raman_active": false, "kinetic_energy": "Li 94%"}, {"frequency_cm-1": 551, "symmetry": "E2g", "relative_intensity": null, "raman_active": true, "kinetic_energy": "H 94%"}, {"frequency_cm-1": 553, "symmetry": "E1u (⊥ c)", "relative_intensity": 21, "raman_active": false, "kinetic_energy": "H 94%"}, {"frequency_cm-1": 711, "symmetry": "B2g", "relative_intensity": null, "raman_active": false, "kinetic_energy": "H 100%"}, {"frequency_cm-1": 711, "symmetry": "A2g", "relative_intensity": null, "raman_active": false, "kinetic_energy": "H 100%"}, {"frequency_cm-1": 736, "symmetry": "A1u", "relative_intensity": null, "raman_active": false, "kinetic_energy": "H 100%"}, {"frequency_cm-1": 736, "symmetry": "B1u", "relative_intensity": null, "raman_active": false, "kinetic_energy": "H 100%"}, {"frequency_cm-1": 791, "symmetry": "E1g", "relative_intensity": null, "raman_active": true, "kinetic_energy": "H 99%"}, {"frequency_cm-1": 791, "symmetry": "E2g", "relative_intensity": null, "raman_active": true, "kinetic_energy": "H 99%"}, {"frequency_cm-1": 802, "symmetry": "E2u", "relative_intensity": null, "raman_active": false, "kinetic_energy": "H 100%"}, {"frequency_cm-1": 802, "symmetry": "E1u (⊥ c)", "relative_intensity": 0, "raman_active": false, "kinetic_energy": "H 100%"}, {"frequency_cm-1": 819, "symmetry": "E2u", "relative_intensity": null, "raman_active": false, "kinetic_energy": "H 99%"}, {"frequency_cm-1": 820, "symmetry": "E1u (⊥ c)", "relative_intensity": 2, "raman_active": false, "kinetic_energy": "H 99%"}, {"frequency_cm-1": 830, "symmetry": "E1g", "relative_intensity": null, "raman_active": true, "kinetic_energy": "H 99%"}, {"frequency_cm-1": 830, "symmetry": "E2g", "relative_intensity": null, "raman_active": true, "kinetic_energy": "H 99%"}, {"frequency_cm-1": 852, "symmetry": "E1g", "relative_intensity": null, "raman_active": true, "kinetic_energy": "H 99%"}, {"frequency_cm-1": 854, "symmetry": "B2u", "relative_intensity": null, "raman_active": false, "kinetic_energy": "H 100%"}, {"frequency_cm-1": 854, "symmetry": "E2u", "relative_intensity": null, "raman_active": false, "kinetic_energy": "H 98%"}, {"frequency_cm-1": 855, "symmetry": "E2g", "relative_intensity": null, "raman_active": true, "kinetic_energy": "H 99%"}, {"frequency_cm-1": 855, "symmetry": "A2u (∥ c)", "relative_intensity": 0, "raman_active": false, "kinetic_energy": "H 99%"}, {"frequency_cm-1": 857, "symmetry": "E1u (⊥ c)", "relative_intensity": 6, "raman_active": false, "kinetic_energy": "H 98%"}, {"frequency_cm-1": 865, "symmetry": "A1g", "relative_intensity": null, "raman_active": true, "kinetic_energy": "H 100%"}, {"frequency_cm-1": 867, "symmetry": "B1g", "relative_intensity": null, "raman_active": false, "kinetic_energy": "H 99%"}, {"frequency_cm-1": 898, "symmetry": "A2u (∥ c)", "relative_intensity": 1, "raman_active": false, "kinetic_energy": "H 97%"}, {"frequency_cm-1": 899, "symmetry": "B2u", "relative_intensity": null, "raman_active": false, "kinetic_energy": "H 97%"}, {"frequency_cm-1": 906, "symmetry": "A1g", "relative_intensity": null, "raman_active": true, "kinetic_energy": "H 98%"}, {"frequency_cm-1": 907, "symmetry": "B1g", "relative_intensity": null, "raman_active": false, "kinetic_energy": "H 97%"}, {"frequency_cm-1": 1634, "symmetry": "A2u (∥ c)", "relative_intensity": 75, "raman_active": false, "kinetic_energy": "H 98%"}, {"frequency_cm-1": 1697, "symmetry": "B1g", "relative_intensity": null, "raman_active": false, "kinetic_energy": "H 98%"}, {"frequency_cm-1": 1725, "symmetry": "E1g", "relative_intensity": null, "raman_active": true, "kinetic_energy": "H 98%", "motion": "stretches Ru–H"}, {"frequency_cm-1": 1728, "symmetry": "E2g", "relative_intensity": null, "raman_active": true, "kinetic_energy": "H 98%", "motion": "stretches Ru–H"}, {"frequency_cm-1": 1744, "symmetry": "E2u", "relative_intensity": null, "raman_active": false, "kinetic_energy": "H 98%", "motion": "stretches Ru–H"}, {"frequency_cm-1": 1747, "symmetry": "E1u (⊥ c)", "relative_intensity": 100, "raman_active": false, "kinetic_energy": "H 98%", "motion": "stretches Ru–H"}, {"frequency_cm-1": 1802, "symmetry": "A2u (∥ c)", "relative_intensity": 16, "raman_active": false, "kinetic_energy": "H 98%", "motion": "stretches Ru–H"}, {"frequency_cm-1": 1823, "symmetry": "B2u", "relative_intensity": null, "raman_active": false, "kinetic_energy": "H 99%", "motion": "stretches Ru–H"}, {"frequency_cm-1": 1840, "symmetry": "A1g", "relative_intensity": null, "raman_active": true, "kinetic_energy": "H 99%", "motion": "stretches Ru–H"}, {"frequency_cm-1": 1841, "symmetry": "B1g", "relative_intensity": null, "raman_active": false, "kinetic_energy": "H 99%", "motion": "stretches Ru–H"}, {"frequency_cm-1": 1963, "symmetry": "E1g", "relative_intensity": null, "raman_active": true, "kinetic_energy": "H 100%", "motion": "stretches Ru–H"}, {"frequency_cm-1": 1963, "symmetry": "E2g", "relative_intensity": null, "raman_active": true, "kinetic_energy": "H 100%", "motion": "stretches Ru–H"}, {"frequency_cm-1": 1980, "symmetry": "E2u", "relative_intensity": null, "raman_active": false, "kinetic_energy": "H 100%", "motion": "stretches Ru–H"}, {"frequency_cm-1": 1980, "symmetry": "E1u (⊥ c)", "relative_intensity": 2, "raman_active": false, "kinetic_energy": "H 100%", "motion": "stretches Ru–H"}, {"frequency_cm-1": 1998, "symmetry": "B2u", "relative_intensity": null, "raman_active": false, "kinetic_energy": "H 100%", "motion": "stretches Ru–H"}, {"frequency_cm-1": 1998, "symmetry": "A2u (∥ c)", "relative_intensity": 0, "raman_active": false, "kinetic_energy": "H 100%", "motion": "stretches Ru–H"}, {"frequency_cm-1": 2020, "symmetry": "A1g", "relative_intensity": null, "raman_active": true, "kinetic_energy": "H 100%", "motion": "stretches Ru–H"}, {"frequency_cm-1": 2020, "symmetry": "B1g", "relative_intensity": null, "raman_active": false, "kinetic_energy": "H 100%", "motion": "stretches Ru–H"}]}}, "ground_state": {"method": "r²SCAN", "program": "dft", "energy_above_hull_meV_per_atom": 0, "magnetic_order": "none"}, "notes_on_the_results": {"notes": ["No line or strength counts as a value, since the structure is unstable.", "The Born charges, as means over directions and each element's atoms, are 1.10 for Li, 2.02 for Mg, −3.01 for Ru and −0.24 for H. A line's dipole needn't follow from the mean Born charges, since their principal values run from 0.80 to 1.68 for Li and from −1.51 to 0.11 for H.", "An imaginary frequency means that in r²SCAN the crystal would distort along that vibration. Moving the atoms along the vibration at 175i cm⁻¹ would lower the space group to P-31c."]}, "run_times": {"this_property": ["r²SCAN DFPT Γ-point phonons, permittivity and Born charges with their ground state (40 atoms, 50 k-points, further k-points of its own for the field's response): 95 s on 16 vCPUs (Intel Xeon)."]}}